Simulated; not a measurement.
{"formula": "La4BiNSe2", "space_group": "Cmcm", "property": "band gap", "method": {"name": "HSE06, without phonons or spin–orbit coupling", "program": "dft", "known_error": "In our tests HSE06 closed several narrow gaps, of up to 0.3 eV, and an optical one of 0.75 eV. A zero can also be false where the real crystal has a lower symmetry."}, "notes": ["The calculation keeps the crystal's symmetry, so it could miss a gap that needs orbitals or charges to order, or atoms to pair."], "values": {"band_gap_eV": 0.0, "band_gap_with_spin_orbit_eV": null}, "structure": {"cell": {"a": 4.302, "b": 14.391, "c": 15.008}, "sites": [["La", "4a", 0, 0, 0], ["La", "4c", 0, 0.4192, 0.25], ["La", "8f", 0, 0.266, 0.6295], ["Bi", "4c", 0, 0.0999, 0.25], ["N", "4c", 0, 0.8317, 0.25], ["Se", "8f", 0, 0.3646, 0.0552]], "relaxed_in": "r²SCAN+rVV10", "starting_structure": "a calculated one from the Alexandria database"}, "ground_state": {"method": "r²SCAN+rVV10", "program": "dft", "energy_above_hull_meV_per_atom": 82, "band_gap_eV": 0.0, "band_gap_with_spin_orbit_eV": 0.0, "magnetic_order": "none"}, "notes_on_the_results": {"notes": ["HSE06 with spin–orbit coupling wasn't run, since so plain a metal would have no gap with it either."]}, "run_times": {"this_property": ["HSE06 single point with band energies (16 atoms, 40 k-points, bands at 8 k-points): 87 s on 32 vCPUs (Intel Xeon)."]}}